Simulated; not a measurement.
{"formula": "Ba2NiPtO6", "space_group": "P-3m1", "property": "spin–orbit splittings at the band edges", "method": {"name": "r²SCAN with spin–orbit coupling", "program": "dft", "known_error": "In our tests on 11 semiconductors with no atom heavier than tellurium, r²SCAN's split-off energies were typically 5% under the measured ones (in Carrier and Wei, arXiv:cond-mat/0403409), while its gaps are usually too narrow, and its spin splittings have had only one test against measurement (Sakano et al., arXiv:1205.3005)."}, "notes": ["The bands, and so the gap, were made self-consistent with spin–orbit coupling, with no atom moved.", "The crystal has an inversion, which with time reversal keeps every level twofold, so no band's spins are split.", "The remaining notes are on the crystal's structure and ground state.", "In a compound of low-spin Fe, Co or Ni without moments, the gap in r²SCAN+U can be too wide as well as too narrow.", "With spin–orbit coupling a gap in r²SCAN+U is usually too narrow, so it needn't be nearer the real one than the gap without."], "values": {"r²SCAN_gap_without_the_coupling_eV": 1.22, "r²SCAN_gap_with_the_coupling_eV": 1.12, "valence_top_at": "Γ", "conduction_bottom_at": "L", "valence_spin_splitting_meV": 0, "valence_spin_splitting_coefficient_α_eV_Å": 0, "conduction_spin_splitting_meV": 0, "conduction_spin_splitting_coefficient_α_eV_Å": 0}, "structure": {"cell": {"a": 5.672, "c": 5.134}, "sites": [["Ba", "2d", "1/3", "2/3", 0.2148], ["Ni", "1a", 0, 0, 0], ["Pt", "1b", 0, 0, 0.5], ["O", "6i", 0.1495, 0.8505, 0.7703]], "relaxed_in": "r²SCAN+U (U = 2.4 eV on Ni)", "starting_structure": "a calculated one from the Alexandria database"}, "ground_state": {"method": "r²SCAN+U", "program": "dft", "energy_above_hull_meV_per_atom": 14, "magnetic_order": "none"}, "notes_on_the_results": {"notes": ["Without the coupling, neither edge is a threefold level that lies clear of the other bands, so no split-off energy is given."]}, "run_times": {"this_property": ["r²SCAN single point, 2 runs (10 atoms): 8 s (80 k-points) and 13 s (384 k-points) on 4 vCPUs (AMD EPYC).", "r²SCAN single point with band energies, 3 runs (10 atoms, 80 k-points): from 8 s (bands at 11 k-points) to 19 s (bands at 74 k-points) on 4 vCPUs (AMD EPYC), summing to 36 s.", "r²SCAN+SOC single point with band energies (10 atoms, 80 k-points, with a search for the band edges over many further k-points): 8 s on 16 vCPUs (AMD EPYC).", "Together these used 5.9 vCPU-minutes."]}}